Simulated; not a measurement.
{"formula": "Ni3P", "space_group": "I-4", "property": "the elastic constants, and the bulk, shear and Young's moduli", "method": {"name": "small strains, starting from the crystal as relaxed in rev-vdW-DF2", "program": "VASP 6.6.1", "run_in": "rev-vdW-DF2", "as_run": ["VASP strained the relaxed crystal, in rev-vdW-DF2."], "in_general": "The cell is strained slightly along each independent direction, its atoms are relaxed, and the elastic constants are read from the stresses, in the ground state's own method and magnetic order. The moduli are Hill's means for a dense polycrystal at 0 K. They say how a perfect crystal gives at first, and nothing of when it yields or breaks. Our DFT code, VASP or ABINIT gives the forces and stresses, and our own scripts fit the constants to them. Outside our DFT code they also relax the atoms, and they correct VASP's stress for its cutoff."}, "notes": ["VASP strained the relaxed crystal, in rev-vdW-DF2."], "values": {"bulk_modulus_in_GPa": null, "shear_modulus_in_GPa": null, "Young's_modulus_in_GPa": null}, "structure": {"cell": {"a": 8.925, "c": 4.355}, "sites": [["Ni", "8g", 0.0327, 0.1346, 0.2264], ["Ni", "8g", 0.0767, 0.6118, 0.0094], ["Ni", "8g", 0.1684, 0.7205, 0.4949], ["P", "8g", 0.0482, 0.2149, 0.7304]], "relaxed_in": "rev-vdW-DF2", "starting_structure": "a measured one from the Crystallography Open Database"}, "notes_on_the_results": {"notes": ["Stiffness: no result. A strained cell's calculation didn't finish."]}, "run_times": {"this_calculation": ["The learned potential PET-OMat, finite-difference Hessian to precondition DFT's relaxation, 3 runs (16 atoms): 8 to 11 s each on 4 vCPUs (Intel Xeon), summing to 29 s.", "VASP, rev-vdW-DF2 relaxation in a fixed cell for the elastic constants, 2 runs (16 atoms, 13×13×13 k-mesh, 5 steps): 4.0 to 4.3 h each on 32 vCPUs (Intel Xeon).", "VASP, rev-vdW-DF2 relaxation in a fixed cell for the elastic constants, unfinished (16 atoms, 13×13×13 k-mesh): 10 h on 32 vCPUs (AMD EPYC).", "Together these used 586 vCPU-hours."]}}